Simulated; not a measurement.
{"series": "Selective deposition: a molecule's loss from a layer of Si(nBu)(OH)₃ [butyltrihydroxysilane] on bare Cu(111), by each co-reactant", "what_changes": "the co-reactant", "about": "These values are gathered from the members' own records, and the series may have further members that aren't given here. A pair of members is compared in the methods that have both. The methods disagree on it if two put it in opposite orders, each by more than any stated margin, and it's otherwise too close to tell if one is within that margin. Signs are counted likewise. A percentage is null where the mean size is within the margin. Agreement between methods doesn't show that they're right.", "quantities": [{"quantity": "the energy of the fastest reaction's top, from the reactants, in eV", "methods_and_checks": ["Each member is the first loss from one small, full layer, of a molecule from its better-held half (or of the nearest pairs, for a disulfide). A molecule's going back as it came is left out of the losses by heat. Which sorts were searched depends on what lies near those molecules, such as a proton of the face's, so a difference between members may be their packings' doing. A lower path, or another reaction altogether, may exist. Plane-wave PAW DFT on slabs in the DFT code. Learned potentials proposed the structures, r²SCAN+rVV10 converged them, and any other method is a single point on those. Energies have no zero-point terms. The fastest of the searched reactions is taken for each member, by transition-state theory at 250 °C and 10 Pa, so its sort can change along the series. No rate can exceed the gas's collisions with a site. A star marks what is bound to the surface, and an amorphous face is one small patch, whose sites may not be typical. A product can fall back until its by-product leaves, or until a further step uses it up, which is assumed to take a second. An H atom that splits off an arriving molecule on a metal is assumed not to return. This method's transition states missed our check against measurements: r²SCAN+rVV10 put 18 of 19, mostly of small molecules on silicon and metals, lower against the gas than experiments do, and was off by 0.38 eV on average (76% of their mean size, or 3.7 decades in a rate at 250 °C), and rev-vdW-DF2 by 0.30 eV (59%). A second check judged r²SCAN+rVV10's mean errors by pass marks that we fixed beforehand. Its measurements are mostly of small molecules, and its desorptions mostly of weakly bound ones, near 200 K. The 55 free-energy barriers to desorption from metals were 22% off, mostly too high, which passes, but is no better than guessing one value for all (rev-vdW-DF2 was 30% off, mostly too low, and misses). Without Au and Ag r²SCAN+rVV10's error is 32%, which would miss. The 31 on bare oxides and graphite were 18% off, which passes (rev-vdW-DF2 was 29% off, and misses). The 20 prefactors of desorption were 1.5 decades off, mostly too high, which only just passes, but is no better than guessing one value for all. The 16 free-energy barriers to a first reaction on metals were 26% off, mostly too low, which misses (rev-vdW-DF2 was 26% off, mostly too low, and misses). The 14 free-energy barriers to a layer's decomposition on metals were 51% off, mostly too high, which misses, and is no better than guessing one value for all (rev-vdW-DF2 was 50% off, and misses). The worst was four times too high, in a perfect layer that left its fragments no free site, and 3 more layers gave no value. The 10 chances that a precursor reacts at a collision were 4.2 decades off, too high in 8, which misses, and is no better than guessing one value for all (rev-vdW-DF2 was 4.0 decades off, too high in 8, and misses). About half of those references are our estimates from the dose that saturates a face, whereas the calculation is for its best site. The 12 chances that H₂ or CH₄ reacts at a collision with a metal were 1.6 decades off, too high in 12, which passes (rev-vdW-DF2 was 1.0 decades off, too high in 10, and passes). The 43 full layers' densities were 27% off, which misses. On metals the outcome was right for 42 of 43 molecules that react on heating, and 18 of 27 that leave whole, which misses. Another 5 of its slowest cases hadn't ended. No rate was checked for a precursor of Mo, Ru or Hf, on a native oxide, or for any precursor on a layer. These are calculated steps on ideal slabs, and no forecast of whether or where a film grows, even where the methods agree. A rule that we built on such steps called 22 of 50 published cases of selective deposition rightly (44%), where always saying “no selectivity” gets 25."], "members": [{"member": "H₂ [hydrogen]", "note": "C₄H₁₁O₃Si* + H₂ → Si(nBu)(OH)₃ + H*. Its saddle is very loose, or another motion's. In r²SCAN+rVV10 its products lie 0.98 eV above that top, which can matter more to its rate. Its cell is the wider one. ", "r²SCAN+rVV10": 1.14, "rev-vdW-DF2": 1.23, "optB88-vdW": 1.22}]}, {"quantity": "the fastest reaction's effective free-energy barrier G at 250 °C and 10 Pa, in eV, such that its rate for a site is (kT/h) exp(−G/kT)"}]}